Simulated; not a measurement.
{"formula": "TiBrCl", "space_group": "Pmn2_1", "property": "altermagnetism and spin splitting", "method": {"name": "r²SCAN+U+rVV10 (U = 1.4 eV on Ti)", "program": "dft", "known_error": "Its classing of a given order agreed with a second analysis for all 137 antiferromagnets in our tests, so it is as sure as the calculated order and structure."}, "notes": ["These values belong to the calculated collinear order, which may well not be the real one, and another order would have others.", "The remaining notes are on the crystal's structure and ground state.", "In our tests on five chlorides and bromides, the gap in r²SCAN with a U was up to 1.5 eV too narrow.", "r²SCAN+U+rVV10 can choose the wrong magnetic order, or give one to a crystal that really has none."], "caution": "The crystal's structure or ground state is in some doubt; see the notes after the results.", "values": {"is_altermagnet": false, "largest_spin_moment_within_a_sphere_μB": 1.55, "best_other_order_less_best_altermagnet_meV_per_magnetic_atom": -20}, "structure": {"cell": {"a": 3.802, "b": 6.575, "c": 12.144}, "sites": [["Ti", "2a", 0, -0.0752, -0.0024], ["Ti", "2a", 0, 0.5647, 0.5], ["Br", "2a", 0, 0.2641, 0.8715], ["Br", "2a", 0, 0.903, 0.626], ["Cl", "2a", 0, 0.2381, 0.3859], ["Cl", "2a", 0, 0.5974, 0.1117]], "relaxed_in": "r²SCAN+U+rVV10 (U = 1.4 eV on Ti)", "starting_structure": "a calculated one from the Open Quantum Materials Database"}, "ground_state": {"method": "r²SCAN+U+rVV10", "program": "dft", "energy_above_hull_meV_per_atom": 4, "magnetic_order": "antiferromagnetic"}, "notes_on_the_results": {"notes": ["In the calculated order, spins are opposed in half of the Ti1–Ti2 pairs at 3.74 Å and in all of the Ti1–Ti1 pairs at 3.80 Å. An element's sites are numbered as they come in the structure. The real crystal's pattern can be another.", "It isn't an altermagnet, since a translation takes one spin's atoms to the other's, which makes the two spins' bands the same at every k-point. Of the orders that were searched, the best altermagnet lies 20 meV per Ti higher. That compares the best order of each sort on the structure and k-points of the search's rougher runs, and so leaves out what each gains by relaxing.", "The remaining notes are on the crystal's structure and ground state.", "The crystal's relaxation moved far from the starting structure."]}}